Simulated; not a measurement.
{"material": "I-42m V₃S(110) on P4/mmm TiAlN₂(110) [rock salt (100)]", "family": "joints between two conductors", "design": {"substrate": "TiAlN2", "film": "V3S", "fit": 1}, "method": "One abrupt interface between two stoichiometric slabs in vacuum, at 0 K, with the film strained to the substrate. Indices are on the axes of each space group's standard setting. Each crystal was relaxed beforehand in r²SCAN+rVV10 in VASP. The learned potential PET-MAD ranked its faces and endings, and with D3 chose the arrangement, and but for magnetic metals and some other magnets set the film's thinning and inner displacements and each slab's far face, which DFT holds as they are. r²SCAN+rVV10 in our DFT code (PAW, 480 eV, dipole correction) relaxed up to 6 Å on each side of the interface, and the same atoms of each slab alone, for up to three pairs of endings. The values are those of the pair with the highest work of separation less the cost of its two cuts, which is the potential's less what the bare slabs gain in DFT.", "check_against_measurements": {"summary": "The works were compared with published values for 30 pairs. The 6 pairs of solid elements, whose values rest on estimated surface energies, were 0.27 J/m² off (root mean square), but the 24 of a metal on a carbide, nitride or boride, mostly measured as liquid drops and then raised by 28% (the median by which the solid metals' calculated surface energies exceed their liquids' measured surface tensions), were 1.3 J/m² too high on average, and their differences hardly beat predicting none (1.15 against 1.26 J/m²). The work functions of 41 faces, nearly all of elements, were 0.31 eV off, and 0.11 eV too low on average. Works between other compounds, and the distance, are unchecked. About a fifth of the library was added after this comparison: most of its magnets, ordered alloys and semimetals, every crystal of over 24 atoms, and those with Pr, Nd or a noble gas.", "properties": {"work of separation": {"bar": "missed, with an error in a change of 1.18 J/m², against a bar of 0.45 and 1.44 for predicting no change", "least_change_taken_as_resolved": "1.45 J/m²"}, "contact potential": {"bar": "missed, with an error in a change of 0.41 eV, against a bar of 0.30 and 0.82 for predicting no change", "least_change_taken_as_resolved": "0.45 eV"}}}, "warnings": ["TiAlN₂ is a small ordered cell, which stands for a crystal whose mixed atoms are usually disordered.", "Nothing tests how far the two crystals would react in time, or whether this interface could be grown. Other faces, endings or oxygen contents can give very different values."], "substrate": {"formula": "TiAlN2", "space_group": "P4/mmm", "lattice_lengths_A": [2.923, 2.923, 4.207], "face": "(110)", "cells_in_the_ending": 1, "outer_planes_before_relaxing": "TiAlN₂, TiAlN₂ at 2.1 Å", "on_the_relaxed_bare_face": "each element's outermost atom lies at a depth of 0.0 Å for N, 0.2 Å for Al and 0.2 Å for Ti", "bare_work_function_eV": 2.52}, "film": {"formula": "V3S", "space_group": "I-42m", "lattice_lengths_A": [9.382, 9.382, 4.521], "face": "(110)", "cells_in_the_ending": 1, "outer_planes_before_relaxing": "V₃, S₂ at 0.7 Å, V at 1.4 Å, V₄ at 2.7 Å", "on_the_relaxed_bare_face": "each element's outermost atom lies at a depth of 0.0 Å for V and 0.1 Å for S", "note": "The lattice lengths are the unstrained crystal's, and the bare levels the strained film's.", "bare_work_function_eV": 3.67}, "fit": "3 cells of V₃S(110) on 5 of TiAlN₂(110), with [1-1-3] along [2-21], in 87.0 Å² and 216 atoms; the film is strained by −1.1% and −2.3% in the plane and +1.6% along its normal", "values": {"work_of_separation_J_per_m2": 2.05, "shortest_distance_across_A": 2.04, "contact_potential_eV": 1.14}, "standard_errors": {}, "definitions": {"work_of_separation_J_per_m2": "The energy to part the interface into two relaxed slabs, with the film still strained.", "shortest_distance_across_A": "The shortest distance between an atom of the substrate and one of the film.", "contact_potential_eV": "The film's work function less the substrate's, on the bare faces that join."}, "search": ["the learned potential PET-MAD, with D3's dispersion, relaxed 32 placings, and has a work of separation of 2.35 J/m² for this one", "TiAlN₂ ends, before relaxing and in one cell of its face, in TiAlN₂, TiAlN₂ at 2.1 Å", "V₃S ends, before relaxing and in one cell of its face, in V₃, S₂ at 0.7 Å, V at 1.4 Å, V₄ at 2.7 Å", "TiAlN₂'s indices are on its ordered cell's axes, and its (110) is the (100) face of its parent rock salt"], "other_endings": [], "bonding": "shortest distance across 2.04 Å (V–N, the film's atom first); contacts within 1.17 times their covalent radii and 0.7 Å of both atoms' shortest: V–N 6.9 per nm² at 2.04–2.40 Å, V–Al 5.8 per nm² at 2.59–2.77 Å, V–Ti 9.2 per nm² at 2.69–2.88 Å, S–Ti 2.3 per nm² at 2.76–2.82 Å", "structure": {"cell_A": [[-8.269, 4.207, 0.0], [-4.134, -8.413, 0.0], [0.0, 0.0, 38.4]], "symbols": "Al Ti N N Al Ti N N Al Ti N N Al Ti N N Al Ti N N Al Ti N N Al Ti N N Al Ti N N Al Ti N N Al Ti N N Al Ti N N Al Ti N N Al Ti N N Al Ti N N Al Ti N N Al Ti N N Al Ti N N Al Ti N N Al Ti N N Al Ti N N Al Ti N N Al Ti N N Al Ti N N Al Ti N N Al Ti N N Al Ti N N Al Ti N N Al Ti N N Al Ti N N Al Ti N N V V V S S V V V V V V S S V V V V V V S S V V V V V V S S V V V V V V S S V V V V V V S S V V V V V V S S V V V V V V S S V V V V V V S S V V V V V V S S V V V V V V S S V V V V V V S S V V V", "substrate_atoms": 120, "positions_from_the_learned_potential_A": [[-6.2, -4.21, 7.31], [-8.27, -2.1, 7.31], [-6.2, -2.11, 7.09], [-8.27, -4.21, 7.29], [-8.27, -4.21, 9.3], [-6.2, -2.11, 9.31], [-8.27, -2.1, 9.27], [-6.2, -4.21, 9.32], [-6.2, -4.21, 11.36], [-8.27, -2.1, 11.34], [-6.2, -2.1, 11.36], [-8.27, -4.21, 11.35], [-8.25, -4.21, 13.41], [-6.2, -2.1, 13.4], [-8.27, -2.11, 13.41], [-6.2, -4.2, 13.39], [-6.2, -4.2, 15.52], [-8.26, -2.12, 15.5], [-6.22, -2.11, 15.52], [-8.24, -4.23, 15.43], [-8.37, -4.27, 17.66], [-6.3, -2.15, 17.67], [-8.34, -2.24, 17.57], [-6.1, -4.24, 17.5], [-6.2, 0.0, 7.31], [-8.27, 2.1, 7.31], [-6.2, 2.1, 7.09], [-8.27, -0.0, 7.29], [-8.27, 0.0, 9.3], [-6.2, 2.1, 9.31], [-8.27, 2.1, 9.27], [-6.2, -0.0, 9.32], [-6.2, 0.0, 11.36], [-8.27, 2.1, 11.34], [-6.2, 2.1, 11.36], [-8.27, 0.0, 11.35], [-8.26, -0.01, 13.41], [-6.2, 2.08, 13.39], [-8.27, 2.1, 13.39], [-6.21, -0.01, 13.39], [-6.25, -0.01, 15.54], [-8.27, 2.1, 15.42], [-6.2, 2.06, 15.48], [-8.27, -0.0, 15.42], [-8.43, 0.09, 17.63], [-6.26, 2.07, 17.58], [-8.29, 2.14, 17.47], [-6.29, 0.0, 17.52], [-2.07, -4.21, 7.31], [-4.14, -2.1, 7.31], [-2.07, -2.11, 7.09], [-4.14, -4.21, 7.29], [-4.13, -4.21, 9.3], [-2.07, -2.11, 9.31], [-4.14, -2.1, 9.27], [-2.07, -4.21, 9.32], [-10.33, 0.0, 11.36], [-4.14, -2.1, 11.34], [-2.07, -2.1, 11.36], [-4.14, -4.21, 11.35], [-4.14, -4.19, 13.41], [-2.08, -2.1, 13.38], [-4.14, -2.09, 13.42], [-2.07, -4.2, 13.38], [-2.06, -4.17, 15.42], [-4.17, -2.08, 15.5], [-2.08, -2.07, 15.45], [-4.14, -4.19, 15.43], [-4.02, -4.19, 17.5], [-2.05, -1.99, 17.51], [-4.18, -2.02, 17.59], [-2.07, -4.14, 17.33], [-2.07, 0.0, 7.31], [-4.14, 2.1, 7.31], [-6.2, -6.31, 7.09], [-4.14, -0.0, 7.29], [-4.13, 0.0, 9.3], [-6.2, -6.31, 9.31], [-4.14, 2.1, 9.27], [-2.07, -0.0, 9.32], [-2.07, 0.0, 11.36], [-4.14, 2.1, 11.34], [-6.2, -6.31, 11.36], [-4.14, 0.0, 11.35], [-4.15, 0.0, 13.42], [-6.2, -6.3, 13.4], [-4.13, 2.09, 13.41], [-2.08, 0.01, 13.39], [-2.05, 0.01, 15.42], [-8.26, -6.31, 15.49], [-6.19, -6.29, 15.46], [-4.16, 0.01, 15.46], [-4.09, 0.02, 17.53], [-6.08, -6.34, 17.53], [-4.08, 2.07, 17.57], [-2.03, 0.02, 17.33], [-10.34, -4.21, 7.31], [-4.14, -6.31, 7.31], [-10.34, -2.11, 7.09], [-0.0, -0.0, 7.29], [-4.13, -8.41, 9.3], [-10.34, -2.11, 9.31], [-4.14, -6.31, 9.27], [-10.34, -4.21, 9.32], [-10.33, -4.21, 11.36], [-4.14, -6.31, 11.34], [-10.34, -2.1, 11.36], [-4.14, -8.41, 11.35], [-12.39, -4.2, 13.4], [-10.33, -2.1, 13.39], [-4.13, -6.3, 13.4], [-10.32, -4.22, 13.38], [-10.31, -4.24, 15.41], [-4.12, -6.3, 15.45], [-10.33, -2.09, 15.4], [-12.39, -4.21, 15.39], [-12.33, -4.22, 17.43], [-10.33, -2.15, 17.42], [-4.05, -6.3, 17.54], [-10.34, -4.25, 17.29], [-8.43, -4.14, 31.31], [-5.47, 0.13, 31.0], [-6.42, -2.53, 31.0], [-4.22, -1.81, 31.2], [-7.65, -0.63, 31.2], [-9.04, -2.24, 30.17], [-4.01, -0.48, 28.91], [-7.2, -3.92, 28.92], [-5.98, 1.24, 28.91], [-6.62, -1.33, 28.9], [-7.64, -6.51, 27.67], [-7.6, -0.58, 26.96], [-4.29, -1.78, 26.96], [-6.51, -2.54, 26.51], [-5.4, 0.2, 26.51], [-2.84, -0.15, 26.25], [-9.04, -2.25, 24.88], [-4.71, -1.91, 24.59], [-7.17, -0.46, 24.62], [-5.03, 0.31, 24.06], [-6.9, -2.69, 24.16], [-8.31, -4.37, 23.43], [-4.66, 1.68, 22.21], [-7.87, -1.8, 22.23], [-5.33, -0.95, 22.1], [-5.83, -3.48, 22.26], [-2.8, -0.14, 21.06], [-6.64, -2.49, 20.35], [-4.83, 0.28, 20.15], [-6.95, -0.31, 19.75], [-4.44, -1.99, 19.58], [-7.87, -6.29, 19.52], [-9.81, 0.07, 31.31], [-10.98, -4.07, 31.0], [-7.79, 1.68, 31.0], [-5.59, 2.4, 31.2], [-0.76, -0.63, 31.2], [-2.15, -2.24, 30.17], [-9.52, -4.69, 28.91], [-8.58, 0.28, 28.92], [-11.5, -2.97, 28.91], [-8.0, 2.87, 28.9], [-9.02, -2.3, 27.67], [-0.71, -0.58, 26.96], [-5.67, 2.43, 26.96], [-7.88, 1.67, 26.51], [-10.91, -4.01, 26.51], [-8.35, -4.36, 26.25], [-2.15, -2.25, 24.88], [-6.07, 2.29, 24.62], [-0.27, -0.42, 24.61], [-10.46, -3.87, 24.19], [-8.29, 1.49, 24.25], [-9.71, -0.18, 23.45], [-10.19, -2.55, 22.2], [-0.94, -1.78, 22.36], [-6.62, 3.36, 22.28], [-7.22, 0.76, 22.35], [-8.23, -4.24, 20.81], [-8.22, 1.48, 20.38], [-10.45, -3.8, 20.26], [-0.25, -0.46, 20.07], [-6.11, 2.32, 20.22], [-8.8, -2.13, 19.56], [-2.92, 0.07, 31.31], [-4.09, -4.07, 31.0], [-5.04, -6.74, 31.0], [-11.11, -1.81, 31.2], [-6.27, -4.84, 31.2], [-7.66, -6.45, 30.17], [-2.63, -4.69, 28.91], [-1.69, 0.28, 28.92], [-4.61, -2.97, 28.91], [-5.25, -5.54, 28.9], [-2.13, -2.3, 27.67], [-6.22, -4.78, 26.96], [-11.18, -1.78, 26.96], [-5.13, -6.74, 26.51], [-4.02, -4.01, 26.51], [-9.73, -0.15, 26.25], [-7.66, -6.46, 24.88], [-3.33, -6.13, 24.6], [-5.79, -4.65, 24.6], [-3.61, -3.9, 24.14], [-5.52, -6.87, 24.11], [-2.83, -0.17, 23.47], [-3.29, -2.6, 22.25], [-6.53, -5.95, 22.17], [-3.94, -5.14, 22.18], [-4.51, -7.64, 22.17], [-9.64, -0.27, 20.96], [-5.68, -6.86, 20.15], [-3.55, -4.04, 20.18], [-5.87, -4.54, 19.64], [-3.51, -6.29, 19.62], [-2.15, -2.18, 20.21]], "relaxed_positions_A": [[-6.2, -4.21, 7.31], [-8.27, -2.1, 7.31], [-6.2, -2.11, 7.09], [-8.27, -4.21, 7.29], [-8.27, -4.21, 9.3], [-6.2, -2.11, 9.31], [-8.27, -2.1, 9.27], [-6.2, -4.21, 9.32], [-6.2, -4.21, 11.36], [-8.27, -2.1, 11.34], [-6.2, -2.1, 11.36], [-8.27, -4.21, 11.35], [-8.25, -4.22, 13.41], [-6.2, -2.11, 13.42], [-8.26, -2.1, 13.41], [-6.19, -4.21, 13.38], [-6.22, -4.2, 15.58], [-8.28, -2.18, 15.56], [-6.22, -2.13, 15.54], [-8.25, -4.23, 15.35], [-8.62, -4.32, 18.12], [-6.31, -2.17, 17.7], [-8.35, -2.35, 17.63], [-5.99, -4.23, 17.57], [-6.2, 0.0, 7.31], [-8.27, 2.1, 7.31], [-6.2, 2.1, 7.09], [-8.27, -0.0, 7.29], [-8.27, 0.0, 9.3], [-6.2, 2.1, 9.31], [-8.27, 2.1, 9.27], [-6.2, -0.0, 9.32], [-6.2, 0.0, 11.36], [-8.27, 2.1, 11.34], [-6.2, 2.1, 11.36], [-8.27, 0.0, 11.35], [-8.26, -0.03, 13.43], [-6.22, 2.08, 13.43], [-8.27, 2.09, 13.38], [-6.21, -0.01, 13.4], [-6.26, -0.04, 15.56], [-8.28, 2.1, 15.44], [-6.2, 2.07, 15.5], [-8.28, -0.02, 15.44], [-8.45, 0.12, 17.7], [-6.29, 2.02, 17.58], [-8.3, 2.12, 17.52], [-6.25, -0.02, 17.54], [-2.07, -4.21, 7.31], [-4.14, -2.1, 7.31], [-2.07, -2.11, 7.09], [-4.14, -4.21, 7.29], [-4.13, -4.21, 9.3], [-2.07, -2.11, 9.31], [-4.14, -2.1, 9.27], [-2.07, -4.21, 9.32], [-10.33, 0.0, 11.36], [-4.14, -2.1, 11.34], [-2.07, -2.1, 11.36], [-4.14, -4.21, 11.35], [-4.14, -4.19, 13.43], [-2.06, -2.1, 13.43], [-4.15, -2.09, 13.43], [-2.07, -4.2, 13.4], [-2.04, -4.18, 15.45], [-4.15, -2.09, 15.55], [-2.09, -2.08, 15.48], [-4.13, -4.2, 15.44], [-4.01, -4.19, 17.51], [-2.06, -1.98, 17.54], [-4.18, -2.02, 17.66], [-2.09, -4.16, 17.37], [-2.07, 0.0, 7.31], [-4.14, 2.1, 7.31], [-6.2, -6.31, 7.09], [-4.14, -0.0, 7.29], [-4.13, 0.0, 9.3], [-6.2, -6.31, 9.31], [-4.14, 2.1, 9.27], [-2.07, -0.0, 9.32], [-2.07, 0.0, 11.36], [-4.14, 2.1, 11.34], [-6.2, -6.31, 11.36], [-4.14, 0.0, 11.35], [-4.16, 0.01, 13.45], [-6.2, -6.29, 13.43], [-4.14, 2.07, 13.42], [-2.07, 0.01, 13.4], [-2.05, 0.01, 15.44], [-8.26, -6.28, 15.56], [-6.2, -6.27, 15.49], [-4.17, 0.01, 15.47], [-4.11, 0.0, 17.53], [-6.09, -6.33, 17.54], [-4.08, 2.06, 17.64], [-2.04, 0.03, 17.35], [-10.34, -4.21, 7.31], [-4.14, -6.31, 7.31], [-10.34, -2.11, 7.09], [-0.0, -0.0, 7.29], [-4.13, -8.41, 9.3], [-10.34, -2.11, 9.31], [-4.14, -6.31, 9.27], [-10.34, -4.21, 9.32], [-10.33, -4.21, 11.36], [-4.14, -6.31, 11.34], [-10.34, -2.1, 11.36], [-4.14, -8.41, 11.35], [-12.39, -4.2, 13.41], [-10.33, -2.11, 13.42], [-4.14, -6.31, 13.4], [-10.34, -4.22, 13.39], [-10.29, -4.27, 15.45], [-4.12, -6.3, 15.49], [-10.32, -2.1, 15.42], [-12.39, -4.21, 15.4], [-12.34, -4.23, 17.51], [-10.34, -2.15, 17.4], [-4.05, -6.33, 17.59], [-10.38, -4.26, 17.35], [-8.4, -4.1, 31.44], [-5.44, 0.17, 31.13], [-6.39, -2.49, 31.13], [-4.19, -1.77, 31.33], [-7.62, -0.59, 31.34], [-9.01, -2.2, 30.3], [-3.98, -0.44, 29.04], [-7.17, -3.88, 29.05], [-5.96, 1.28, 29.04], [-6.59, -1.29, 29.04], [-7.61, -6.47, 27.8], [-7.57, -0.53, 27.09], [-4.26, -1.74, 27.09], [-6.48, -2.5, 26.64], [-5.37, 0.24, 26.64], [-2.81, -0.11, 26.38], [-9.01, -2.21, 25.01], [-4.69, -1.88, 24.71], [-7.13, -0.4, 24.73], [-4.96, 0.35, 24.23], [-6.89, -2.64, 24.27], [-8.29, -4.33, 23.52], [-4.63, 1.74, 22.36], [-7.88, -1.75, 22.32], [-5.31, -0.88, 22.27], [-5.84, -3.42, 22.34], [-2.81, -0.11, 21.15], [-6.65, -2.49, 20.43], [-4.91, 0.36, 20.34], [-6.99, -0.32, 19.8], [-4.46, -1.91, 19.69], [-7.82, -6.3, 19.65], [-9.78, 0.11, 31.44], [-10.95, -4.03, 31.13], [-7.76, 1.72, 31.13], [-5.57, 2.44, 31.33], [-0.73, -0.59, 31.34], [-2.12, -2.2, 30.3], [-9.49, -4.65, 29.04], [-8.55, 0.33, 29.05], [-11.47, -2.93, 29.04], [-7.97, 2.91, 29.04], [-8.99, -2.26, 27.8], [-0.68, -0.53, 27.09], [-5.64, 2.47, 27.09], [-7.85, 1.71, 26.64], [-10.88, -3.97, 26.64], [-8.32, -4.31, 26.38], [-2.12, -2.21, 25.01], [-6.06, 2.32, 24.75], [-0.24, -0.37, 24.73], [-10.43, -3.83, 24.29], [-8.26, 1.55, 24.33], [-9.69, -0.13, 23.57], [-10.18, -2.47, 22.31], [-0.94, -1.75, 22.43], [-6.59, 3.37, 22.37], [-7.22, 0.8, 22.38], [-8.28, -4.22, 20.88], [-8.23, 1.49, 20.37], [-10.49, -3.73, 20.38], [-0.25, -0.45, 20.17], [-6.17, 2.42, 20.29], [-8.8, -2.07, 19.6], [-2.89, 0.11, 31.44], [-4.06, -4.03, 31.13], [-5.01, -6.7, 31.13], [-11.08, -1.77, 31.33], [-6.24, -4.8, 31.34], [-7.63, -6.41, 30.3], [-2.6, -4.65, 29.04], [-1.66, 0.33, 29.05], [-4.58, -2.93, 29.04], [-5.22, -5.5, 29.04], [-2.1, -2.26, 27.8], [-6.19, -4.74, 27.09], [-11.15, -1.74, 27.09], [-5.1, -6.7, 26.64], [-3.99, -3.97, 26.64], [-9.7, -0.11, 26.38], [-7.63, -6.42, 25.01], [-3.32, -6.09, 24.72], [-5.76, -4.59, 24.72], [-3.58, -3.86, 24.26], [-5.5, -6.83, 24.24], [-2.79, -0.13, 23.59], [-3.28, -2.53, 22.36], [-6.52, -5.91, 22.3], [-3.94, -5.05, 22.26], [-4.49, -7.58, 22.27], [-9.66, -0.18, 21.09], [-5.65, -6.83, 20.28], [-3.55, -3.99, 20.24], [-5.87, -4.54, 19.67], [-3.53, -6.24, 19.7], [-2.14, -2.13, 20.26]], "largest_force_eV_per_A": 0.05}, "run_times": ["structure search with the learned potential PET-MAD and D3 (216 atoms): 250 s on 16 vCPUs (Intel Xeon).", "r²SCAN+rVV10 relaxation of a slab in our DFT code, 3 runs (96 to 216 atoms): 90 to 639 s each on 16 vCPUs (AMD EPYC, Intel Xeon).", "r²SCAN+rVV10 single point of a slab in our DFT code (216 atoms): 521 s on 60 vCPUs (Intel Xeon).", "r²SCAN+rVV10 single point of a slab in our DFT code, 2 runs (96 to 120 atoms): 195 to 334 s each on 16 vCPUs (Intel Xeon)."]}